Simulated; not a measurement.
{"formula": "K3NpCl6", "space_group": "P2_1/c", "property": "magnetic ground state among collinear orders", "method": {"name": "r²SCAN+U (U = 1 eV on Np)", "program": "dft", "known_error": "Our tests don't give its error for the magnetic order of a compound of Np or Pu, and it can choose the wrong order, or give one to a crystal that really has none."}, "notes": ["The moments are spins alone, and a site's is that within a sphere whose radius is about 0.4 of its atom's shortest bond.", "The values with spin–orbit coupling rest on a further run, with no atom moved and the spins started along c. All the others leave it out. A small change in an actinide's spin doesn't show that the coupling matters little.", "The moments on neptunium are the spins alone, without the orbital moment, which opposes the spin and is usually as large or larger. The real moments on neptunium, and their order, may be quite different, or they may vanish.", "This is the lowest state found from six collinear starts.", "With spin–orbit coupling a gap in r²SCAN+U is usually too narrow, so it needn't be nearer the real one than the gap without."], "caution": "Some of these results are doubtful; see the notes after them.", "values": {"magnetic_order": "ferromagnetic", "kind_of_order_is_decided_in_this_method": false, "net_moment_μB_per_formula_unit": 4.0, "magnetisation_T": 0.14, "site_moments_μB": {"Np": 3.7}, "with_spin_orbit": {"sizes_of_spin_moments_μB": {"Np": 3.58}, "net_spin_moment_μB_per_formula_unit": 3.88}, "without_it_on_the_same_k_points": {"sizes_of_spin_moments_μB": {"Np": 3.7}, "net_spin_moment_μB_per_formula_unit": 4.0}}, "structure": {"cell": {"a": 7.453, "b": 8.043, "c": 12.981, "beta": 123.79}, "sites": [["K", "2a", 0, 0, 0], ["K", "4e", 0.2149, 0.0794, 0.7468], ["Np", "2d", 0.5, 0, 0.5], ["Cl", "4e", 0.1396, 0.1824, 0.4341], ["Cl", "4e", 0.2543, 0.7131, 0.4237], ["Cl", "4e", 0.4042, 0.0635, 0.2656]], "relaxed_in": "r²SCAN+U (U = 1 eV on Np)", "starting_structure": "a calculated one from the Alexandria database"}, "ground_state": {"method": "r²SCAN+U", "program": "dft", "energy_above_hull_meV_per_atom": 28}, "notes_on_the_results": {"notes": ["The magnetic order is undecided, since the lowest states are too close to rank with confidence. One of them has opposed spins and no net moment, and the values are for another. The spins lie 7.5 Å or more apart and hardly couple, so they would be paramagnetic at all but the lowest temperatures.", "The electrons with a U may settle in several states, and this is the lowest that a search found in this cell."]}}